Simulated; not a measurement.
{"formula": "Y6MgAl5", "space_group": "Cmmm", "property": "optical response and colour of a metal", "method": {"name": "r²SCAN", "program": "dft", "known_error": "In our tests on 21 metals, its reflectance near 633 nm missed the measured one by 4 percentage points in the median, but by 19 to 28 in copper, TiN and AuAl₂, and in an earlier test by 38 in VN."}, "notes": ["The spectrum is that of independent particles, without local fields or spin–orbit coupling. The free electrons' damping isn't calculated, but taken as 0.1 eV. The transitions between bands are smeared by 0.1 eV, and their lifetimes, which would smooth peaks and dips, are left out.", "A reflectance is a flat surface's at normal incidence, and the colour is that of its mirror reflection in daylight. They and ε are means over polarisations. The film is free-standing and has that mean ε, and the sunlight is AM1.5G. The sphere is far smaller than the wavelength, and a value for a range is a mean over photon energy.", "The lowest plasmon is taken as the first energy at which ε₁ rises through zero with an ε₂ under 2, or under 5 if that zero is sharp. The strongest peak of energy loss can lie far higher. Over 8 eV ε₁ often grazes zero, so the plasmon can be many eV wide, and another zero could have counted. Its energy hasn't been tested against measurement."], "values": {"unscreened_plasma_energy_of_free_electrons_eV": 2.98, "least_unscreened_plasma_energy_over_polarisations_eV": 2.71, "polarisation_of_plasmon_and_onset": "along c", "lowest_plasmon_eV": 13.39, "interband_onset_eV": null, "reflectance_percent": {"450 nm": 58, "550 nm": 61, "633 nm": 61, "650 nm": 62}, "permittivity_at_633_nm": {"ε1": -2.3, "ε2": 30}, "interband_ε2": {"0.5 eV": 10, "0.75 eV": 7.8, "1 eV": 13, "1.25 eV": 26, "1.5 eV": 39, "2 eV": 29, "3 eV": 15, "5 eV": 4.0}, "plasmonic_quality_−ε1/ε2_at_633_nm": 0.08, "colour_CIELAB": {"L*": 82, "a*": 1, "b*": 2, "C*": 2}, "sunlight_absorbed_by_an_opaque_piece_percent": 43, "daylight_through_a_10_nm_film_percent": 18, "width_of_hyperbolic_range_eV": 0.0, "absorption_of_a_small_sphere_in_water_um2_per_um3": {"400 to 700 nm": 13, "700 to 1350 nm": 2.6}, "mean_interband_ε2_from_800_to_2500_nm": 18}, "structure": {"cell": {"a": 5.131, "b": 15.435, "c": 7.237}, "sites": [["Y", "4k", 0, 0, 0.2568], ["Y", "8n", 0, 0.3301, 0.2507], ["Mg", "2b", 0.5, 0, 0], ["Al", "2c", 0.5, 0, 0.5], ["Al", "4i", 0, 0.1599, 0], ["Al", "4j", 0, 0.1654, 0.5]], "relaxed_in": "r²SCAN", "starting_structure": "a calculated one from the Alexandria database"}, "ground_state": {"method": "r²SCAN", "program": "dft", "energy_above_hull_meV_per_atom": 17, "magnetic_order": "none"}, "notes_on_the_results": {"notes": ["The free electrons' plasma energy is 2.98 eV (2.7 along a, 3.0 along b and 3.2 along c). The plasmon is given for light polarised along c, where the crystal conducts best. That polarisation's ε₁ first rises through zero at 0.62 eV, but with an ε₂ of 10 that is too damped to count as a plasmon. The lowest zero that is sharp, or has little loss, is the plasmon at 13.39 eV.", "Up to 8 eV, the mean ε₂ of the transitions between bands has local peaks of 40 at 1.6 eV and 6.4 at 6.6 eV. For light polarised along c, the ε₂ of the transitions between bands is already over 1 at 0.3 eV, the lowest energy that is looked at, so no onset is given. A clear window, in which it stays under 1 just above the plasmon, is looked for only where the plasmon lies under 5 eV.", "The absorption of a small sphere of it in water has no strong, clear peak between 0.5 and 5 eV, but rises to 129 μm² per μm³ by 5 eV. The sphere's plasmon needs ε₁ near −3.5 and a small ε₂."]}, "run_times": {"this_property": ["r²SCAN single point with independent-particle optics (12 atoms, 192 k-points, 110 empty bands, k·p interpolation between the k-points): 36 min on 4 vCPUs (AMD EPYC)."]}}